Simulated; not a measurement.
{"formula": "ScHf5", "space_group": "Cm", "property": "optical response and colour of a metal", "method": {"name": "r²SCAN", "program": "dft", "known_error": "In our tests on 21 metals, its reflectance near 633 nm missed the measured one by 4 percentage points in the median, but by 19 to 28 in copper, TiN and AuAl₂, and in an earlier test by 38 in VN."}, "notes": ["The spectrum is that of independent particles, without local fields or spin–orbit coupling. The free electrons' damping isn't calculated, but taken as 0.1 eV. The transitions between bands are smeared by 0.1 eV, and their lifetimes, which would smooth peaks and dips, are left out.", "A reflectance is a flat surface's at normal incidence, and the colour is that of its mirror reflection in daylight. They and ε are means over polarisations. The film is free-standing and has that mean ε, and the sunlight is AM1.5G. The sphere is far smaller than the wavelength, and a value for a range is a mean over photon energy. The dip is the lowest clear local minimum from 390 to 750 nm, and its place is only rough.", "The lowest plasmon is taken as the first energy at which ε₁ rises through zero with an ε₂ under 2, or under 5 if that zero is sharp. The strongest peak of energy loss can lie far higher. Over 8 eV ε₁ often grazes zero, so the plasmon can be many eV wide, and another zero could have counted. Its energy hasn't been tested against measurement."], "structure": {"cell": {"a": 11.519, "b": 3.206, "c": 7.517, "beta": 103.11}, "sites": [["Sc", "2a", 0, 0, 0], ["Hf", "2a", 0.0556, 0, 0.6114], ["Hf", "2a", 0.3318, 0, 0.6676], ["Hf", "2a", 0.3905, 0, 0.282], ["Hf", "2a", 0.6696, 0, 0.3363], ["Hf", "2a", 0.7242, 0, 0.9476]], "relaxed_in": "r²SCAN", "starting_structure": "a calculated one from the Alexandria database"}, "values": {"unscreened_plasma_energy_of_free_electrons_eV": 3.43, "least_unscreened_plasma_energy_over_polarisations_eV": 3.16, "polarisation_of_plasmon_and_onset": "in the direction in which the crystal conducts best", "lowest_plasmon_eV": 8.94, "interband_onset_eV": null, "reflectance_percent": {"450 nm": 55, "550 nm": 57, "633 nm": 50, "650 nm": 49}, "permittivity_at_633_nm": {"ε1": 7.0, "ε2": 22}, "dip_in_reflectance": {"wavelength_nm": 660, "reflectance_percent": 49}, "interband_ε2": {"0.5 eV": 31, "0.75 eV": 42, "1 eV": 40, "1.25 eV": 29, "1.5 eV": 22, "2 eV": 22, "3 eV": 18, "5 eV": 6.0}, "colour_CIELAB": {"L*": 79, "a*": -6, "b*": 0, "C*": 6}, "sunlight_absorbed_by_an_opaque_piece_percent": 43, "daylight_through_a_10_nm_film_percent": 18, "width_of_hyperbolic_range_eV": 0.0, "absorption_of_a_small_sphere_in_water_um2_per_um3": {"400 to 700 nm": 12, "700 to 1350 nm": 5.2}, "mean_interband_ε2_from_800_to_2500_nm": 34}, "ground_state": {"method": "r²SCAN", "program": "dft", "energy_above_hull_meV_per_atom": 6, "magnetic_order": "none"}, "notes_on_the_results": {"notes": ["The free electrons' plasma energy is 3.43 eV (3.8 along b, 3.3 at 37° from a and 3.2 at 24° from c). The plasmon is given for light polarised in the direction in which the crystal conducts best. That polarisation's ε₁ first rises through zero at 0.68 eV, but with an ε₂ of 28 that is too damped to count as a plasmon. The lowest zero that is sharp, or has little loss, is the plasmon at 8.94 eV.", "Up to 8 eV, the mean ε₂ of the transitions between bands has local peaks of 48 at 0.9 eV and 25 at 2.2 eV. For light polarised in the direction in which the crystal conducts best, the ε₂ of the transitions between bands is already over 1 at 0.3 eV, the lowest energy that is looked at, so no onset is given. A clear window, in which it stays under 1 just above the plasmon, is looked for only where the plasmon lies under 5 eV.", "At 633 nm, by axis, ε is 4.8 + 31i at 23° from a, 7.9 + 17i at 36° from c and 8.3 + 17i along b. Depending on the polarisation, the reflectance runs from 45 to 59%, a contrast of 13 points by the unrounded values.", "The absorption of a small sphere of it in water has no strong, clear peak between 0.5 and 5 eV, but rises to 84 μm² per μm³ by 5 eV. The sphere's plasmon needs ε₁ near −3.5 and a small ε₂.", "From 0.88 eV to 1.63 eV, ε₁ is negative for one polarisation and positive for another, and that is the widest of several such stretches. But to count as hyperbolic it has to be larger in size than ε₂ in both, and no such range is 0.05 eV wide. Within that stretch it comes nearest at 1.00 eV, where ε is −16 + 61i at 30° from a and 8.1 + 32i at 43° from c.", "The remaining notes are on the crystal's structure and ground state.", "The crystal lies 6 meV per atom above another structure of this formula, one from the Materials Project in space group P-62m."]}, "run_times": {"this_property": ["r²SCAN single point with independent-particle optics (6 atoms, 480 k-points, 240-point k-mesh for the optics, 142 bands, k·p interpolation between the k-points): 2.7 min on 4 vCPUs (AMD EPYC)."]}}